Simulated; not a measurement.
{"formula": "SrIr4P3", "space_group": "P4/mmm", "property": "Bader charges", "method": {"name": "r²SCAN, with Bader's analysis of the density", "program": "our DFT code", "known_error": "In our tests on over 100 crystals, our DFT code's and VASP's mean charges of an element differed by 0.01 e in the median, and by about 0.3 e at most, in perchlorates, where our DFT code's match a calculation with all the electrons."}, "notes": ["Sites are numbered by element in the order of the structure's list, and are given only where an element's atoms differ by 0.05 e or more.", "A Bader charge is not an oxidation state: in a salt it's usually smaller, and in an alloy it also counts how the atoms share the space.", "Our own script averages the atoms' charges, and gives any maximum of the density on a bond between two like atoms of a non-metal or metalloid to those atoms.", "Electrons between the atoms, as in an electride, count as an atom's unless the density has a maximum there.", "The values leave out spin–orbit coupling."], "structure": {"cell": {"a": 3.946, "c": 8.693}, "sites": [["Sr", "1a", 0, 0, 0], ["Ir", "4i", 0, 0.5, 0.3354], ["P", "1b", 0, 0, 0.5], ["P", "2h", 0.5, 0.5, 0.1943]], "relaxed_in": "r²SCAN", "starting_structure": "a calculated one from the Alexandria database"}, "values": {"mean_charges_e": {"Sr": 1.46, "Ir": -0.31, "P": -0.07}, "charges_of_unlike_sites_e": {"P1": 0.26, "P2": -0.23}, "mean_basin_volumes_Å3": {"Sr": 18.1, "Ir": 17.7, "P": 15.4}}, "ground_state": {"method": "r²SCAN", "program": "our DFT code", "energy_above_hull_meV_per_atom": 60, "magnetic_order": "none"}, "run_times": {"this_property": ["Our DFT code, r²SCAN single point with Bader charges (8 atoms, 648 k-points): 32 s on 4 vCPUs (AMD EPYC)."]}}